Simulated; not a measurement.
{"formula": "IrTe6Br3", "space_group": "R-3c", "property": "point defect", "of": {"defect": "interstitial H"}, "method": {"name": "DD-RSH-CAM supercell at one k-point, with the atoms held where r²SCAN+rVV10 left them after a search in PBEsol, and corrected for its size", "program": "VASP 6.6.1, with our DFT code for the band gap and the permittivities, and pydefect 0.10.1 for the correction", "known_error": "Hydrogen's levels were 0.13 eV from measured ones on average in eight semiconductors."}, "notes": ["Charges from +1 to −1 were calculated, in a supercell of 60 atoms whose images lie 9.8 Å apart. There, at one mean-value k-point, away from Γ, VASP relaxed twelve defect structures with PBEsol, and then, with r²SCAN+rVV10, the best at each charge that the defect held. A relaxation stops, often at its first step in the second functional, once it is predicted to gain under 4 meV more in the first or 8 meV in the second, and that gain is counted. One that runs out of steps may have up to 50 meV left. The size correction (after Kumagai and Oba) uses a static permittivity of 13 to 44 by axis.", "Only its likeliest places were calculated, so a lower one may have been missed. Only the nearest neighbours are listed, so longer bonds may be left out.", "The remaining notes are on the crystal's structure and ground state.", "In our tests on compounds of Rh, Ir, Pd, Pt or Au with oxygen or a halogen, the gap in r²SCAN+rVV10 was typically 30 to 50% narrower than HSE06's, which may itself be too wide.", "With spin–orbit coupling a gap in r²SCAN+rVV10 is usually too narrow, so it needn't be nearer the real one than the gap without."], "caution": "The crystal's structure or ground state is in some doubt; see the notes after the results.", "values": {"host_band_gap_eV": 1.73, "stable_charges": [1, -1], "transition_levels": [{"charges": "+1/-1", "above_valence_band_eV": 1.41, "below_conduction_band_eV": 0.32}]}, "structure": {"cell": {"a": 14.773, "c": 9.832}, "sites": [["Ir", "6a", 0, 0, 0.25], ["Te", "36f", 0.0746, 0.1715, 0.0951], ["Br", "18e", 0.7296, 0, 0.25]], "relaxed_in": "r²SCAN+rVV10", "starting_structure": "a calculated one from the Materials Project"}, "ground_state": {"method": "r²SCAN+rVV10", "program": "our DFT code", "energy_above_hull_meV_per_atom": 0, "magnetic_order": "none"}, "notes_on_the_results": {"notes": ["VASP then ran DD-RSH-CAM on four of the defect's structures and on the perfect cell, with the atoms held. Those are the states that were stable in r²SCAN or might become so, and the hybrid hasn't tested any other charge. The valence-band top is the perfect cell's highest level, moved by r²SCAN's step from its k-point to the true top, and the gap of 1.7 eV is DD-RSH-CAM's by our DFT code. These values leave out spin–orbit coupling, which narrows the ground state's gap by 0.32 eV. DD-RSH-CAM's share of exact exchange falls from 100% at short range to 10% at long range, which is the inverse of the crystal's electronic permittivity, and is half way between at 0.4 Å. Where a band edge is made of d levels whose shell isn't full, DD-RSH-CAM's gap can be far too wide: by 1 to 3 eV in the monoxides from MnO to NiO (Liu et al., 2020, J. Phys.: Condens. Matter 32, 015502). In our tests it is 0.7 eV too wide in TiO₂, whose shell is empty, and in LiCoO₂, whose cobalt has no moment, it is 6.5 eV where HSE06 gives 4.2.", "As the Fermi level rises through the gap, the defect's charge goes from +1 to −1. (+1/−1) lies 1.41 eV above the valence-band top and 0.32 eV below the conduction-band bottom. It takes more than one electron at once (negative U), and there the charge 0 lies 0.10 eV higher.", "Counting from the valence-band top, the study from r²SCAN+rVV10's energies, in HSE06's gap of 1.7 eV, has (+1/−1) at 1.30 eV. That puts (+1/−1) 0.37 eV below HSE06's conduction-band bottom.", "At a charge of +1, it has 2 Br at 1.67 to 1.71 Å. At a charge of −1, it has 1 Te at 1.74 Å, and 2 Br atoms have moved 0.7 to 0.8 Å off their sites.", "The remaining notes are on the crystal's structure and ground state.", "The ground state's band edges weren't searched for again with spin–orbit coupling, so its gap with that may be too wide."]}, "run_times": {"this_property": ["Our DFT code, r²SCAN DFPT permittivity and Born charges with their ground state (20 atoms, 54 k-points, further k-points of its own for the field's response): 92 s on 16 vCPUs (AMD EPYC).", "Our DFT code, RPA@r²SCAN dielectric matrix at one q-point with its ground state (20 atoms, 1 k-point, 2,584 empty bands, 100 eV screening cutoff): 1.7 min on 16 vCPUs (AMD EPYC).", "Our DFT code, DD-RSH-CAM single point (20 atoms, 3×3×3 k-mesh): 4.8 min on 16 vCPUs (AMD EPYC).", "Our DFT code, DD-RSH-CAM's screened stand-in single point with band energies (20 atoms, 3×3×3 k-mesh, bands at 2 k-points): 4.6 min on 16 vCPUs (AMD EPYC).", "Our DFT code, r²SCAN single point, 2 runs (20 atoms): 15 s (3×3×3 k-mesh) and 26 s (4×4×4 k-mesh) on 4 vCPUs (AMD EPYC).", "Our DFT code, r²SCAN single point with band energies, 2 runs (20 atoms, 3×3×3 k-mesh): 13 s (bands at 21 k-points) and 18 s (bands at 37 k-points) on 16 vCPUs (AMD EPYC).", "Our DFT code, r²SCAN single point with band energies (20 atoms, 28 k-points, bands at 4 k-points): 24 s on 4 vCPUs (AMD EPYC).", "Our DFT code, HSE06 single point with band energies (20 atoms, 3×3×3 k-mesh, bands at 2 k-points): 3.2 min on 16 vCPUs (AMD EPYC).", "Our DFT code, r²SCAN DFPT Γ-point phonons, permittivity and Born charges with their ground state (20 atoms, 54 k-points, further k-points of its own for the field's response): 4.2 min on 16 vCPUs (AMD EPYC).", "Our DFT code, r²SCAN DFPT Γ-point phonons with their ground state (20 atoms, 175 k-points): 4.8 min on 16 vCPUs (AMD EPYC).", "pydefect, finite-size charge corrections, 26 runs: 2 to 7 s each on 4 vCPUs (AMD EPYC), summing to 1.7 min.", "Its runs, timed or not, include those on the perfect crystal, and the semilocal search for the defect's structures."]}}